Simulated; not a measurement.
{"formula": "Si", "space_group": "Fd-3m", "property": "a dopant's or impurity's charge states, levels and formation energy", "of": {"defect": "interstitial Ag"}, "series": ["Guests between the atoms in Si (Fd-3m)", "Ag between the atoms in different crystals"], "results": {"r²SCAN": {"method": {"name": "r²SCAN supercell at one k-point, searched from several starting structures in PBEsol, corrected for its size, and set against HSE06's band edges, with the energies of the states that are stable or nearly so from a larger supercell of 128 atoms at four k-points", "program": "VASP 6.6.1 for the supercells and the alignment of the band edges, and our DFT code for the host's permittivities, gap in HSE06 and competing phases, with our own scripts for the search, the relaxations and the size correction", "known_error": "As it's run here, against 10 measured levels of interstitials (all in Si or Ge), this method was 0.08 eV off on average, or 7% of the gap (18% at worst), where guessing mid-gap is 27% off. Any that it didn't find in the gap (2) count as at its edge. That passed our mark. As it's run here, against 33 measured levels of 4d and 5d metals on a site (21 in Si or Ge), this method was 0.18 eV off on average, or 14% of the gap (35% at worst), and mostly too high, where guessing mid-gap is 26% off. Any that it didn't find in the gap (5) count as at its edge. That passed our mark. The tests of the method as it's run here weren't blind: the calculation, and our rules for which values count, were refined after results on those cases had been seen, though nothing was fitted to them. Formation energies were checked only for 8 interstitial 3d metals in Si, and were 0.43 eV (16%) from measured ones on average, and mostly too low.", "formation_energies": "They are VASP's, all lowered by 0.01 eV, which is our DFT code's difference from it on single points at a charge of +1, each with its own elements. That is because VASP's PAW files here are lighter."}, "values": {"host_band_gap_in_HSE06_eV": 1.14, "stable_charges": [1, 0], "transition_levels": [{"charges": "+1/0", "rests_on": "a hydrogen-like model with r²SCAN's band mass", "above_valence_band_eV": 1.11, "below_conduction_band_eV": 0.03, "kind": "shallow donor"}], "formation_energy_with_fermi_level_at_valence_band_top_eV": {"+1": 1.85, "0": 2.97}, "formation_energy_with_fermi_level_in_mid_gap_eV": 2.42, "growth_for_these_energies": {"favours_the_defect": "most", "chemical_potentials_from_elements_at_0_K_eV": {"Ag": 0.0}, "in_equilibrium_with": ["elemental Ag"]}}, "bader_charges": {"method": "Bader's partition of r²SCAN's density in our DFT code, on VASP's structures and spins, in units of e. They are usually much smaller than formal charges.", "doubt": "For this defect, or for many in silicon, our DFT code warned of the partition, or left some electrons in basins without a nucleus. So all these charges may be far off.", "by_the_cell's_charge": {"+1": {"guest": -0.01, "nearest_neighbours": [{"element": "Si", "count": 10, "mean_charge": -0.11, "in_the_perfect_crystal": 0.0}]}}}, "second_code": {"method": "Our DFT code repeated the stable states in r²SCAN as single points on VASP's structures and spins, with its own PAW files and its own energies of the elements. It then searched each for a lower electronic state, with the spin free and the atoms held. The structures, the band edges, any change in a larger supercell and any hydrogen-like estimate are taken from the first calculation, so those aren't checked.", "formation_energy_from_the_elements_in_mid_gap": {"VASP_eV": 2.43, "dft_eV": 2.42, "difference_as_percent": -0.2}, "search_by_charge": {"+1": "It found no state more than 0.05 eV lower."}}}, "HSE06": {"method": {"name": "HSE06 supercell at one k-point, with the atoms relaxed from where r²SCAN left them after a search in PBEsol, and corrected for its size, with r²SCAN's changes of energy in a larger supercell of 128 atoms at four k-points", "program": "Our DFT code, after the semilocal runs in VASP 6.6.1, with our own scripts for the search, the relaxations and the size correction", "known_error": "As it's run here, against 9 measured levels of interstitials (all in Si or Ge), this method was 0.13 eV off on average, or 12% of the gap (28% at worst), where guessing mid-gap is 26% off. Any that it didn't find in the gap (2) count as at its edge. That missed our pass mark, since it lacked over a fifth of the levels. It gave no value for 1 more. As it's run here, against 33 measured levels of 4d and 5d metals on a site (21 in Si or Ge), this method was 0.12 eV off on average, or 10% of the gap (32% at worst), and mostly too high, where guessing mid-gap is 26% off. Any that it didn't find in the gap (6) count as at its edge. That passed our mark. The tests of the method as it's run here weren't blind: the calculation, and our rules for which values count, were refined after results on those cases had been seen, though nothing was fitted to them."}, "values": {"host_band_gap_eV": 1.14, "stable_charges": [1, 0], "transition_levels": [{"charges": "+1/0", "rests_on": "a hydrogen-like model with r²SCAN's band mass", "above_valence_band_eV": 1.11, "below_conduction_band_eV": 0.03, "kind": "shallow donor"}]}}, "DD-RSH-CAM": {"method": {"name": "DD-RSH-CAM supercell at one k-point, with the atoms relaxed from where r²SCAN left them after a search in PBEsol, and corrected for its size, with r²SCAN's changes of energy in a larger supercell of 128 atoms at four k-points", "program": "Our DFT code, after the semilocal runs in VASP 6.6.1, with our own scripts for the search, the relaxations and the size correction", "known_error": "As it's run here, against 9 measured levels of interstitials (all in Si or Ge), this method was 0.23 eV off on average, or 20% of the gap (54% at worst), and mostly too high, where guessing mid-gap is 26% off. Any that it didn't find in the gap (2) count as at its edge. That missed our pass mark, since it lacked over a fifth of the levels. It gave no value for 1 more. As it's run here, against 31 measured levels of 4d and 5d metals on a site (21 in Si or Ge), this method was 0.17 eV off on average, or 13% of the gap (32% at worst), and mostly too high, where guessing mid-gap is 25% off. Any that it didn't find in the gap (6) count as at its edge. That passed our mark. It gave no value for 2 more. The tests of the method as it's run here weren't blind: the calculation, and our rules for which values count, were refined after results on those cases had been seen, though nothing was fitted to them."}, "values": {"host_band_gap_eV": 1.09, "stable_charges": [1, 0], "transition_levels": [{"charges": "+1/0", "rests_on": "a hydrogen-like model with r²SCAN's band mass", "above_valence_band_eV": 1.06, "below_conduction_band_eV": 0.03, "kind": "shallow donor"}]}}}, "agreement": "The functionals r²SCAN, HSE06 and DD-RSH-CAM agree that this defect can turn positive (a donor level), and that it is stable at a charge of +1 and 0. A level counts here however deep it is, and needn't dope the crystal. The one level that can be compared is (+1/0): r²SCAN, HSE06 and DD-RSH-CAM make it shallow by the same hydrogen-like model, and differ by under 1% of the gap. These results aren't independent: the hybrids start from r²SCAN's structures and spins, or from each other's, and try no other charge, and r²SCAN takes HSE06's band edges.", "formation_energy_from_the_elements_in_mid_gap": {"about": "The guest comes from its element at 0 K, and any atom that it replaces returns to its own, so no compound limits their chemical potentials. The Fermi level is in the middle of HSE06's gap, and each method has its own lowest charge there. The elements have r²SCAN's structures and magnetic orders in each method, but for weak moments and moves worth under 0.05 eV, and any change that r²SCAN found in a larger supercell is added in each. Unless it's noted otherwise, the r²SCAN and rev-vdW-DF2 values are VASP's, shifted by our DFT code's difference from it on single points in r²SCAN. The HSE06 value comes from the same code and supercells as its levels, with no dispersion forces. The rev-vdW-DF2 value comes from single points in VASP on r²SCAN's structures and spins, at each charge within 0.5 eV of the lowest in r²SCAN. HSE06's and rev-vdW-DF2's formation energies haven't been checked against measurements.", "r²SCAN": {"program": "VASP, shifted towards our DFT code", "charge": 1, "energy_eV": 2.42}, "HSE06": {"program": "our DFT code", "charge": 1, "energy_eV": 2.4, "by_charge_with_fermi_level_at_valence_band_top_eV": {"+1": 1.83}}, "rev-vdW-DF2": {"program": "VASP, shifted towards our DFT code", "charge": 1, "energy_eV": 2.4}, "agreement": {"on_the_sign": "they agree", "spread_eV": 0.02, "spread_as_percent_of_the_mean_size": 1}}, "explaining_quantities": {"about": "These are for the first supercell, and the charges that came out stable, except those whose energy is only an estimate. Each functional relaxes from the last one's structure, and stops once it's predicted to gain under 8 meV more (16 in r²SCAN, after its first step), so distances may be a few hundredths of an Å off its own minimum, or still the last one's. One k-point can split bonds that should be equal, by as much as 6% for a soft centre in a narrow gap, and so a splitting of that size doesn't show a real distortion. A guest's move off its site may be false too. Orbitals are Kohn–Sham ones at the supercell's one k-point, which misses the band edges, and count from that functional's own valence-band top with no correction for the cell's charge, so they aren't transition levels. The nearest atoms needn't all be bonded.", "host_band_edges_on_r²SCAN's_structure_with_the_mean_potentials_aligned": {"r²SCAN": {"valence_band_top_eV": 0.0, "conduction_band_bottom_eV": 0.79}, "HSE06": {"valence_band_top_eV": -0.26, "conduction_band_bottom_eV": 0.88}}, "host_static_permittivity_in_r²SCAN_principal_values": [11.7, 11.7, 11.7], "r²SCAN": {"moments_and_shares": "within VASP's atomic spheres", "by_charge": {"+1": {"no_atom_moved_in_this_functional": true, "nearest_atoms_Å": {"Si": [2.48, 2.49, 2.49, 2.49, 2.74, 2.76, 2.76, 2.78, 2.78, 2.8]}, "largest_move_of_a_host_atom_Å": 0.15, "the_cell's_moment_μB": 0, "highest_filled_orbital": {"eV": -0.18, "percent_on_the_guest": 2}, "lowest_empty_orbital": {"eV": 1.03, "percent_on_the_guest": 22}}}}, "HSE06": {"moments_and_shares": "Hirshfeld's and Voronoi's, in our DFT code", "by_charge": {"+1": {"nearest_atoms_Å": {"Si": [2.48, 2.48, 2.48, 2.49, 2.74, 2.77, 2.77, 2.78, 2.78, 2.82]}, "largest_move_of_a_host_atom_Å": 0.15, "the_cell's_moment_μB": 0, "highest_filled_orbital": {"eV": -0.26, "percent_on_the_guest": 1}, "lowest_empty_orbital": {"eV": 1.43, "percent_on_the_guest": 6}}}}, "DD-RSH-CAM": {"moments_and_shares": "Hirshfeld's and Voronoi's, in our DFT code", "by_charge": {"+1": {"nearest_atoms_Å": {"Si": [2.49, 2.49, 2.49, 2.5, 2.74, 2.77, 2.78, 2.78, 2.79, 2.82]}, "largest_move_of_a_host_atom_Å": 0.15, "the_cell's_moment_μB": 0, "highest_filled_orbital": {"eV": -0.24, "percent_on_the_guest": 1}, "lowest_empty_orbital": {"eV": 1.38, "percent_on_the_guest": 5}}}}}, "structure": {"host": {"relaxed_in": "r²SCAN", "relaxed_by": "our DFT code", "origin_choice": 2, "cell": {"a": 5.444}, "sites": [["Si", "8a", 0.125, 0.125, 0.125]], "starting_structure": "a measured one from the Crystallography Open Database"}, "defect_in_r²SCAN": {"supercell_vectors_Å": [[8.167, -8.167, 0.0], [8.167, 0.0, 8.167], [0.0, -8.167, 8.167]], "the_16_nearest_atoms_from_the_guest_by_charge_Å": {"+1": [["Si", -1.42, 1.41, 1.47], ["Si", -1.44, -1.46, -1.41], ["Si", 1.42, -1.43, 1.46], ["Si", 1.46, 1.44, -1.41], ["Si", 0.01, -0.01, -2.74], ["Si", 0.02, 2.76, 0.02], ["Si", -2.76, -0.02, 0.02], ["Si", -0.01, -2.78, 0.02], ["Si", 2.78, 0.0, 0.02], ["Si", 0.0, -0.01, 2.8], ["Si", -1.36, 1.36, -4.06], ["Si", -1.36, 4.08, -1.34], ["Si", 1.38, -1.38, -4.06], ["Si", -4.08, 1.36, -1.34], ["Si", 1.38, -4.09, -1.34], ["Si", 4.1, -1.38, -1.34]]}}}, "notes": {"on all the methods": ["Charges from +3 to −1 were calculated, in a supercell of 54 atoms whose images lie 11.5 Å apart. There, at one mean-value k-point, away from Γ, VASP relaxed 16 defect structures with PBEsol, and then, with r²SCAN, the best at each charge that the defect held. A relaxation stops, often at its first step in the second functional, once it is predicted to gain under 4 meV more in the first or 8 meV in the second (16 after its first step), and that gain is counted. One that runs out of steps may have up to 50 meV left. The size correction (after Kumagai and Oba) uses a static permittivity of 11.7. Of the structures in PBEsol, 4 began from random places, at a charge of +1. Where PBEsol left other forms near the best there, the lowest few were relaxed in r²SCAN too. Last, three in PBEsol began from the best structure of a nearby charge. That stage found no clearly lower state that is counted.", "Only its likeliest places and some random ones were calculated, so a lower one may have been missed.", "A guest that takes a host atom's site, and leaves that atom between the others, can count as this defect too, but the search often misses such forms. The values aren't compared with those of the two as separate defects, which may cost less.", "Only the nearest neighbours are listed, so longer bonds may be left out.", "Every value leaves out spin–orbit coupling, which in r²SCAN narrows the host's gap by 0.02 eV (2%).", "The host was relaxed with its symmetry kept. On a coarser k-mesh that both codes took, VASP's gap with the supercell's PAW files differs from our DFT code's in HSE06 by +0.010 eV (+0.9%), and in DD-RSH-CAM by +0.034 eV (+3.1%).", "DD-RSH-CAM's share of exact exchange comes from the electronic permittivity in r²SCAN, and wasn't made self-consistent. Fitted to the screening in the random-phase approximation on r²SCAN's bands, its inverse range is 1.23 Å⁻¹.", "The search can still miss a lower structure. In 91 settled defects of a random sample, twelve further random starting structures at each charge that they held lowered the least energy at some Fermi level by over 0.1 eV in 11, in r²SCAN's first supercell. The median of those falls was 0.4 eV (17% of the gap), and the largest 1.9 eV. Counting unstable charges too, 27 of 424 states fell by over 0.1 eV. This record's values include no such further random structures.", "To scale any error here, 0.1 eV is 8.8% of this crystal's gap in HSE06. The tests and other runs of ours that the methods' notes cite mostly used earlier builds of the programs."], "on r²SCAN": ["Aligned by the mean electrostatic potential, HSE06's valence-band top lies 0.26 eV below r²SCAN's, and its conduction-band bottom 0.09 eV above r²SCAN's, whose gap is 0.79 eV with the supercell's settings. Unless it is said below, a deep level stays put while those edges move, so its depth changes by that edge's shift.", "With r²SCAN, VASP also relaxed the states that are stable or nearly so in a larger supercell, of 128 atoms whose images lie 15.4 Å apart, and corrected them likewise. That changed their energies by −0.02 eV at +1. In that cell they and the perfect crystal were last relaxed with four k-points in place of one, which by itself changed their energies by up to 0.01 eV. The results include those changes, while the structures are the first cell's. Any other charge takes the change of the nearest one that was repeated. Counting from the valence-band top, the first cell alone gave (+1/0) shallow, about 0.027 eV from the conduction-band bottom by a hydrogen-like model.", "The level (+1/0) is shallow: no deeper state of its electron was found by a search that began in PBEsol, and a hydrogen-like model with a calculated band mass of 0.28 free-electron masses binds it by roughly 0.027 eV.", "At a charge of +1, it has 10 Si at 2.48 to 2.80 Å.", "Where Ag has a partly filled d or f shell, its levels are less sure, since r²SCAN misplaces such a shell.", "With the Fermi level at the valence-band top, the formation energy is 5.14 eV at a charge of −1. By these runs that charge is never stable, and in a larger cell the defect may not keep it.", "The chemical potentials rest on energies at 0 K in r²SCAN, by our DFT code, of the elements, the host and any competing phases, each relaxed within its symmetry and searched for lower magnetic states in small cells. Those phases were picked from lists of known and predicted crystals by earlier calculations and learned potentials' estimates, so one may have been missed. Unmeasured cells that seem to be only the host with a little of the guest weren't counted."], "on HSE06": ["Our DFT code then relaxed the perfect cell and four of the defect's structures in HSE06, on the same lattice. The perfect cell's atoms hardly moved. The valence-band top is the perfect cell's highest level, moved by HSE06's step from its k-point to the true top, and the gap of 1.1 eV is HSE06's by our DFT code.", "At each structure's end our DFT code searched for a lower electronic state, with the net spin free. The atoms were held in that search, so it can miss a state that is lower only once they have moved. For the states that count it found none more than 0.03 eV lower.", "With r²SCAN, VASP also relaxed the states that are stable or nearly so in a larger supercell, of 128 atoms whose images lie 15.4 Å apart, and corrected them likewise. That changed their energies by −0.02 eV at +1. In that cell they and the perfect crystal were last relaxed with four k-points in place of one, which by itself changed their energies by up to 0.01 eV. HSE06 wasn't run in that cell, and its energies at those charges are given the same changes. Any other charge takes the change of the nearest one that was repeated.", "As the Fermi level rises through the gap, the defect's charge goes from +1 to 0. (+1/0) is shallow: no deeper state of its electron was found, and a hydrogen-like model with a calculated band mass of 0.28 free-electron masses binds it by roughly 0.027 eV. No negative state was found to be stable in the gap.", "Counting from the valence-band top, the study from r²SCAN's energies, in the same gap, has (+1/0) shallow, about 0.027 eV from the conduction-band bottom by a hydrogen-like model.", "At a charge of +1, it has 10 Si at 2.48 to 2.82 Å.", "In HSE06 some of the charge is in a band at a charge of −1, so that state is left out.", "The defect's own relaxation in HSE06 gained 0.01 eV at +1 and 0.01 eV at 0.", "Where Ag has a partly filled d or f shell, its levels are less sure, since its starting structures and spins come from semilocal functionals, and a hybrid too can misplace such a shell.", "These further numbers aren't settled. Another state at a charge of 0 isn't counted, since some of the charge is in a band. If it is counted, then by HSE06's own states, at +1, 0 and −1, (+1/0) lies 0.02 eV inside the conduction band. The energy of so spread an electron depends on the cell. At its one k-point, the perfect crystal's lowest empty level lies 0.43 eV above the conduction-band bottom, and the electron gains up to 0.12 eV by exchange with itself.", "A shallow level's depth isn't the hybrid's own, since the model takes the mass and permittivity that the study in r²SCAN used."], "on DD-RSH-CAM": ["Our DFT code then relaxed the perfect cell and four of the defect's structures in DD-RSH-CAM, on the same lattice. The perfect cell's atoms hardly moved. The valence-band top is the perfect cell's highest level, moved by DD-RSH-CAM's step from its k-point to the true top, and the gap of 1.1 eV is DD-RSH-CAM's by our DFT code. DD-RSH-CAM's share of exact exchange falls from 100% at short range to 8% at long range, which is the inverse of the crystal's electronic permittivity, and is half way between at 0.4 Å.", "At each structure's end our DFT code searched for a lower electronic state, with the net spin free. The atoms were held in that search, so it can miss a state that is lower only once they have moved. For the states that count it found none more than 0.03 eV lower.", "With r²SCAN, VASP also relaxed the states that are stable or nearly so in a larger supercell, of 128 atoms whose images lie 15.4 Å apart, and corrected them likewise. That changed their energies by −0.02 eV at +1. In that cell they and the perfect crystal were last relaxed with four k-points in place of one, which by itself changed their energies by up to 0.01 eV. DD-RSH-CAM wasn't run in that cell, and its energies at those charges are given the same changes. Any other charge takes the change of the nearest one that was repeated.", "As the Fermi level rises through the gap, the defect's charge goes from +1 to 0. (+1/0) is shallow: no deeper state of its electron was found, and a hydrogen-like model with a calculated band mass of 0.28 free-electron masses binds it by roughly 0.027 eV. No negative state was found to be stable in the gap.", "Counting from the valence-band top, the study from r²SCAN's energies, in HSE06's gap of 1.1 eV, has (+1/0) shallow, about 0.027 eV from the conduction-band bottom by a hydrogen-like model.", "At a charge of +1, it has 10 Si at 2.49 to 2.82 Å.", "In DD-RSH-CAM some of the charge is in a band at a charge of 0 and −1, so those are left out.", "The defect's own relaxation in DD-RSH-CAM gained 0.01 eV at +1.", "Where Ag has a partly filled d or f shell, its levels are less sure, since its starting structures and spins come from semilocal functionals, and a hybrid too can misplace such a shell.", "These further numbers aren't settled. A state at a charge of 0 isn't counted, since some of the charge is in a band. If it is counted, then by DD-RSH-CAM's own states, at +1, 0 and −1, (+1/0) lies 0.01 eV below the conduction-band bottom. The energy of so spread an electron depends on the cell. At its one k-point, the perfect crystal's lowest empty level lies 0.41 eV above the conduction-band bottom, and the electron gains up to 0.16 eV by exchange with itself.", "A shallow level's depth isn't the hybrid's own, since the model takes the mass and permittivity that the study in r²SCAN used."]}, "run_times": ["HSE06 single point, with a search for lower states, in our DFT code (54 atoms): 12 s on one H100.", "HSE06 relaxation, with a search for lower states, in our DFT code (54 atoms): 10 s on one H100.", "HSE06 band edges of the host in our DFT code (2 atoms): 4 s on 16 vCPUs (AMD EPYC).", "HSE06 relaxation, with a search for lower states, in our DFT code, 4 runs (55 atoms): 14 to 19 s each on one H200.", "DD-RSH-CAM single point, with a search for lower states, in our DFT code (54 atoms): 18 s on one H100.", "DD-RSH-CAM relaxation, with a search for lower states, in our DFT code (54 atoms): 13 s on one H100.", "DD-RSH-CAM band edges of the host in our DFT code (2 atoms): 4 s on 16 vCPUs (AMD EPYC).", "DD-RSH-CAM relaxation, with a search for lower states, in our DFT code, 4 runs (55 atoms): 23 to 32 s each on one H200.", "HSE06 single point of a reference in our DFT code (1 atoms): 9 s on 8 vCPUs (AMD EPYC).", "r²SCAN single point, with a search for lower states, in our DFT code, 2 runs (54 to 55 atoms): 18 to 38 s each on 8 vCPUs (AMD EPYC).", "r²SCAN single point of a reference in our DFT code (1 atoms): 5 s on 8 vCPUs (AMD EPYC)."]}